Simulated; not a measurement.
{"property": "capture of carriers at a defect's level", "host": "4H-SiC", "formula": "SiC", "space_group": "P6_3mc", "defect": "Cl on a site of C next to Sc on a site of Si", "symbol": "Cl_C–Sc_Si", "level": "(+2/+1)", "lies_on": "the quasi-cubic site of C and the quasi-cubic site of Si", "series": ["Capture at the levels of Cl_C–Sc_Si in 4H-SiC", "Capture at the (+2/+1) level of Cl_C in 4H-SiC, alone and with a neighbouring defect", "Capture at the (+2/+1) level of Sc_Si in 4H-SiC, alone and with a neighbouring defect"], "method": "Every value is calculated by DFT, and not measured, in our plane-wave PAW DFT code. Each is under its method's name: the screened hybrid HSE06; DD-r²SCAN, which is r²SCAN with a share of 1/ε∞ = 0.151 of unscreened exact exchange; the middle-range hybrid HISS; or plain r²SCAN, whose gap is too narrow. The cell has 160 sites, on r²SCAN's lattice, with a shifted 2×2×2 k-mesh and smooth cutoffs centred on 390 eV (HSE06, DD-r²SCAN, HISS and r²SCAN). Each charge's start came from a search of many sites, shapes and spins in r²SCAN and HSE06, on an earlier build. HSE06 relaxed those starts. To find two states that a downhill path joins, one charge's structure is then given the other charge and relaxed. Each method relaxed both states at those spins, and followed each along the line through the minima, with closed shells kept unpolarised. Lower electronic states were searched for at both minima's structures, and not at the other points. The points take a looser SCF tolerance than the default, which moved a test's energy by under 0.2 meV. Where the carrier leaves its orbital on the defect, the difference of the two curves is extended as a straight line. Levels have Kumagai and Oba's correction (Phys. Rev. B 89, 195205), and count from that method's own band edges. The ions beyond the cell are added, as a second vibration that a point charge displaces, to the relaxation energies, Huang–Rhys factors, light, barriers and cross-sections. Cross-sections follow Alkauskas, Yan and Van de Walle (Phys. Rev. B 90, 075202), on each method's anharmonic curves. All take HSE06's electron–phonon coupling with the bands within 26 meV of the edge, uncorrected for the cell's charge, and a point charge's Sommerfeld factor at HSE06's harmonic mean mass. That analysis is by our own code. There is no spin–orbit coupling, dispersion term, vibrational entropy or narrowing of the gap by vibrations.", "lab_check": {"result": "This kind missed most of the marks that were set before it was compared with measurements. Only its levels passed. The figures are HSE06's, mostly for Si, Ge and GaN, and no gate oxide or silicon nitride was checked.", "levels": "Passed in HSE06 and DD-r²SCAN, and missed in the other two. 55 of 57 were found, and missed by 0.13 eV on average (10% of the gap), and by up to 0.67. DD-r²SCAN's missed by 0.13, HISS's by 0.18 and r²SCAN's by 0.28. Differences within a host missed by 0.14 eV, which is 90% of their mean size, though those over 0.2 eV had the right sign in 93% of pairs. The only three in oxides (Ga₂O₃ and ZnO) were all about 0.4 eV too shallow (34 to 71% of their depth). HSE06's gaps of GaN and AlN are 8% too narrow, and the other hybrids' 5 to 16% too wide. Oxides' gaps may be further off.", "relaxation_energies": "Missed. 20 were too large by 0.17 eV on average (53% of the measured mean), as an offset and not a factor, and the other hybrids' were larger still. In GaN about 0.07 eV of that comes from how the measured ones are defined. Changes within a host were good to 28%, and those over 0.1 eV had the right sign in 96% of pairs. Ten phonon energies were 37% too low, largely as they leave out the ions beyond the cell.", "light": "Missed. All 16 energies were too low, by 0.45 eV on average (17%; DD-r²SCAN's missed by 12% and HISS's by 11%) and by up to 1.3 in ZnO, though changes over 0.2 eV within a host all had the right sign. Ten widths in GaN were within 11% on average, but their order was unreliable.", "cross_sections": "Missed badly. 30 of 44 got a value. The 16 that release under three times their relaxation energy were off by a median factor of 10, and by up to 10⁵. The other 14 were off by a median factor of about 6,000, and by up to 10¹⁰ or more, nearly all too low, as were all 7 at attractive centres.", "barriers": "Missed. The cross-sections' own had a value for only 11, which missed by 0.02 eV on average, or as much as their size. Of the 16 classical barriers on the curves, 8 were under 0.1 eV, and the rest were 0.12 to 2.3 eV. So a high barrier or a small cross-section here doesn't show that the real capture is slow."}, "known_error": "A random sample, of 69 levels of 25 defects, was repeated in HSE06 in a cell about twice as large, at one k-point. In gaps over 2 eV the levels moved by 0.3% of the gap on average, the relaxation energies by 1.5% of their mean and the barriers by 5% of theirs. In narrower gaps those were 1.3%, 7% and 27%, the last mostly in a few cases. Cross-sections typically moved under twofold, but at worst by over 10⁵ (in Ge). By the later, fuller set of those repeats, about one in nine distances between the minima, and one in seven Huang–Rhys factors, moved by 10% or more. Searching 26 crossings in all coordinates changed their barriers by about 20% of their mean, and lowered 5 by over 0.1 eV. In a small cell, VASP's HSE06 repeated 172 sums of the two relaxation energies to 0.3% of their mean in the wider gaps, and to 0.5% in the narrower. In one more it ended in another electronic state, and was 55% higher. A barrier that rests on an extended curve is rough. Searching 61 defects again, with three times the random moves, found a lower state at 7 of their 183 stable charges (4%).", "definitions": "Q is the mass-weighted distance along the straight line from the higher charge's minimum (x = 0) to the lower's (x = 1). A charge's relaxation energy is its energy at the other's structure above its own minimum. Its phonon energy is from the cell's curvature along Q about that minimum, and its Huang–Rhys factor counts the phonons in its relaxation. A barrier on the curves is the least classical energy at which the two states meet, with the carrier at its band's edge. Tunnelling or a crossing off the line can make a real activation energy far lower, and a repulsive centre's field adds to it. Marcus's is (released − λ)²/4λ, for the mean relaxation energy λ, where the two are within twofold. A capture is inverted if it releases more than the final charge's relaxation energy. Light's energies are vertical ones, between the level and that band's edge. They're given where they lie in the gap and both charges keep the carrier on the defect, and don't show that it glows. A width is at half height, for a Gaussian. It takes one vibration along the line for all those in the cell, and so is narrower than they would give wherever soft and stiff ones both take part. A cross-section is for direct capture by many phonons alone, into one final structure, and is the coefficient over √(3kT/m), with the density-of-states mass. It leaves out capture through excited or hydrogen-like states, other vibrations, Auger capture and light, so a real one can be far larger. The carrier is taken to be in its band, though many oxides trap holes by themselves. A host's atom between the sites, with an empty site beside it, has sometimes just swung aside by about 1 Å, with its bonds whole. A small v is a vacancy.", "notes_with_values_in_HSE06_unless_they_name_another_method": ["Some of these results are doubtful; see the notes after them."], "band_gap_eV": {"HSE06": 3.14, "DD-r²SCAN": 3.5, "HISS": 3.68, "r²SCAN": 2.61}, "level_above_valence_band_eV": {"HSE06": 2.23, "DD-r²SCAN": 2.32, "HISS": 2.58, "r²SCAN": 1.76}, "distance_between_the_minima_u½Å": {"HSE06": 1.5, "DD-r²SCAN": 1.58, "HISS": 1.59, "r²SCAN": 1.48}, "longest_move_of_an_atom_Å": {"HSE06": 0.26, "DD-r²SCAN": 0.27, "HISS": 0.28, "r²SCAN": 0.25}, "part_of_each_relaxation_energy_from_ions_beyond_the_cell_eV": 0.09, "states": [{"charge": 2, "net_spin_μB": 0, "structure_in_HSE06": "One Cl lies on a 4-fold site of C, with 3 Si at 2.28 to 2.29 Å and 1 Sc at 2.50 Å. One Sc lies 0.69 Å from a 4-fold site of Si, with 4 C at 2.06 to 2.33 Å, 1 Cl at 2.50 Å and 3 Si at 2.66 Å. Those two atoms are 2.50 Å apart.", "relaxation_energy_eV": {"HSE06": 0.65, "DD-r²SCAN": 0.74, "HISS": 0.77, "r²SCAN": 0.64}, "phonon_energy_meV": {"HSE06": 48, "DD-r²SCAN": 49, "HISS": 50, "r²SCAN": 48}, "Huang_Rhys_factor": {"HSE06": 12.0, "DD-r²SCAN": 14.0, "HISS": 14.0, "r²SCAN": 12.0}}, {"charge": 1, "net_spin_μB": 1, "structure_in_HSE06": "One Cl lies on a 4-fold site of C, with 3 Si at 2.24 to 2.54 Å and 1 Sc at 2.48 Å. One Sc lies 0.66 Å from a 4-fold site of Si, with 4 C at 2.06 to 2.37 Å and 1 Cl at 2.48 Å. Those two atoms are 2.48 Å apart.", "relaxation_energy_eV": {"HSE06": 0.31, "DD-r²SCAN": 0.43, "HISS": 0.44, "r²SCAN": 0.32}, "phonon_energy_meV": {"HSE06": 41, "DD-r²SCAN": 44, "HISS": 46, "r²SCAN": 40}, "Huang_Rhys_factor": {"HSE06": 6.2, "DD-r²SCAN": 8.4, "HISS": 8.4, "r²SCAN": 6.4}}], "electron_capture": {"reaction": "Cl_C–Sc_Si(+2) + e⁻ → Cl_C–Sc_Si(+1)", "centre": "attractive", "energy_released_eV": {"HSE06": 0.91, "DD-r²SCAN": 1.19, "HISS": 1.1, "r²SCAN": 0.85}, "barrier_on_the_curves_eV": {"HSE06": "not found, as the level stops moving", "DD-r²SCAN": "not found, as the level stops moving", "HISS": "not found, as the level stops moving", "r²SCAN": "not found, as the level stops moving"}, "Marcus's_barrier_eV": {"DD-r²SCAN": 0.16, "HISS": 0.1}, "emitted_light_eV": {"HSE06": 0.6, "DD-r²SCAN": 0.75, "HISS": 0.66, "r²SCAN": 0.53}, "absorbed_light_that_frees_the_carrier_eV": {"HSE06": 1.56, "DD-r²SCAN": 1.92, "HISS": 1.87, "r²SCAN": 1.49}, "no_cross_section": "The curves give none."}, "hole_capture": {"reaction": "Cl_C–Sc_Si(+1) + h⁺ → Cl_C–Sc_Si(+2)", "centre": "repulsive", "energy_released_eV": {"HSE06": 2.23, "DD-r²SCAN": 2.32, "HISS": 2.58, "r²SCAN": 1.76}, "barrier_rests_on_an_extended_curve_in": "HSE06, DD-r²SCAN and HISS", "Marcus's_barrier_eV": {"DD-r²SCAN": 1.29, "HISS": 1.61}, "emitted_light_eV": {"HSE06": 1.58, "DD-r²SCAN": 1.58, "HISS": 1.81, "r²SCAN": 1.12}, "its_width_at_0_K_eV": {"HSE06": 0.46, "DD-r²SCAN": 0.47, "HISS": 0.48, "r²SCAN": 0.45}, "absorbed_light_that_frees_the_carrier_eV": {"HSE06": 2.54, "DD-r²SCAN": 2.75, "HISS": 3.02, "r²SCAN": 2.07}, "doubts_on_the_cross_section": "In HSE06 the capture releases over three times its relaxation energy, where one vibration gives far too little, and other routes usually take over.", "direct_multiphonon_cross_section_at_300_K_cm²": {"HSE06": "under 1e-24", "DD-r²SCAN": "under 1e-24", "HISS": "under 1e-24", "r²SCAN": 3.9e-23}, "in_HSE06": {"coupling_eV_per_u½Å": 0.005, "coupling_taken_at": "Cl_C–Sc_Si(+2)", "Sommerfeld_factor_at_300_K": 0.0028}}, "agreement_between_methods": {"the_level_lies": {"in the gap's upper half": "HSE06, DD-r²SCAN, HISS and r²SCAN"}, "the_electron's_capture_is": {"inverted": "HSE06, DD-r²SCAN, HISS and r²SCAN"}, "the_hole's_capture_is": {"inverted": "HSE06, DD-r²SCAN, HISS and r²SCAN"}, "range_of_λ_among_the_hybrids_as_percent_of_its_mean": 23}, "atoms_in_HSE06": {"orbital_that_takes_the_carrier": "By Löwdin's projections at x = 0.5 and one k-point, which can make like atoms differ, it has 34% on Si2 (mostly p), and 22% on the half of the atoms that is furthest from the defect.", "bonds_and_near_distances_that_change_most_Å_from_+2_to_+1": ["Si2–Cl1 2.281 → 2.538", "Si4–Si2 2.825 → 2.593", "Si5–Si2 2.834 → 2.607", "Si3–Cl1 2.286 → 2.236", "Si1–Cl1 2.279 → 2.236", "C4–Sc1 2.328 → 2.365"], "columns": "atom | place at x = 0, in Å from the defect's middle | move to x = 1, in Å | moments at x = 0 and 1, in μB | Bader charges likewise", "nearest_atoms": ["Cl1 | 0.00 0.00 1.25 | -0.01 0.00 0.02 | 0.00 0.03 | -0.90 -0.88", "Sc1 | 0.00 0.00 -1.25 | 0.00 0.00 0.03 | 0.00 0.00 | 1.75 1.76", "C1 | -1.79 1.02 -1.24 | -0.01 0.00 -0.01 | 0.00 0.00 | -2.73 -2.75", "C2 | -0.01 -2.06 -1.24 | -0.01 0.00 -0.01 | 0.00 0.00 | -2.73 -2.75", "C3 | 1.79 1.03 -1.24 | 0.00 0.00 -0.01 | 0.00 0.00 | -2.74 -2.75", "Si1 | 0.00 2.12 2.07 | -0.01 -0.03 -0.01 | 0.00 0.01 | 2.83 2.84", "Si2 | 1.84 -1.06 2.07 | 0.21 -0.12 0.08 | 0.00 0.28 | 2.83 2.42", "Si3 | -1.85 -1.07 2.06 | 0.03 0.02 -0.02 | 0.00 0.01 | 2.83 2.84", "C4 | 0.00 0.00 -3.58 | 0.00 0.00 0.00 | 0.00 0.00 | -2.75 -2.76", "C5 | 1.55 -2.69 1.33 | -0.02 -0.03 -0.03 | 0.00 0.04 | -2.85 -2.92", "C6 | 3.12 0.01 1.33 | 0.02 0.03 -0.02 | 0.00 0.04 | -2.85 -2.91", "Si4 | 3.10 -3.59 1.97 | -0.01 0.03 0.00 | 0.00 0.08 | 2.85 2.83", "Si5 | 4.67 -0.90 1.97 | -0.03 -0.01 0.00 | 0.00 0.07 | 2.85 2.83"]}, "curves_in_HSE06": {"columns": "x | Q in u½Å | the cell's energy in eV above its own minimum, of Cl_C–Sc_Si(+2) | of Cl_C–Sc_Si(+1). Brackets mark a point that the curve leaves out, as one charge's electrons are changing their state there or before it, and a dash one that wasn't obtained.", "points": ["-1.75 | -2.62 | 2.653 | (2.786)", "-1.36 | -2.03 | 1.442 | 1.626", "-0.94 | -1.41 | 0.633 | 0.862", "-0.49 | -0.73 | 0.157 | 0.414", "0.00 | 0.00 | 0.000 | 0.221", "0.25 | 0.37 | 0.037 | 0.160", "0.50 | 0.75 | 0.145 | 0.087", "0.75 | 1.12 | 0.319 | 0.025", "1.00 | 1.50 | 0.558 | 0.000", "1.61 | 2.41 | 1.412 | 0.200", "2.03 | 3.04 | 2.238 | 0.627", "2.49 | 3.72 | (3.377) | 1.417", "2.96 | 4.43 | (4.832) | 2.613"]}, "host_crystal": {"primitive_cell_Å": ["3.0779 0.0000 0.0000", "-1.5390 2.6655 0.0000", "0.0000 0.0000 10.0772"], "supercell_matrix": [[0, 4, 0], [2, -1, -1], [-5, -2, 0]], "nearest_image_Å": 12.3, "means_over_directions_in_r²SCAN": {"optical_permittivity": 6.64, "static_permittivity": 10.0, "mean_longitudinal_optical_phonon_meV": 121}, "masses_of_one_band_and_valley_in_HSE06": {"electron": {"density_of_states": 0.35, "harmonic_mean": 0.34}, "hole": {"density_of_states": 1.6, "harmonic_mean": 0.68}}}, "notes_on_the_results": {"notes_with_values_in_HSE06_unless_they_name_another_method": ["In HSE06, DD-r²SCAN, HISS and r²SCAN the level stops moving along the line before it reaches the conduction band. An excited state, which an extended curve may follow, or other motions could still take it there, so this doesn't show that electrons are captured slowly.", "In HSE06, DD-r²SCAN, HISS and r²SCAN the carrier moves to other atoms on the way to the conduction band, and the curves follow it. Its first orbital might still reach the band."]}, "run_times": ["HSE06 relaxation and search for lower electronic states in our DFT code, 3 runs (160 atoms): 21 to 26 s each on one H100.", "HSE06 in our DFT code: both charges' relaxations, the points of both curves, and the searches for lower electronic states (160 atoms): 168 s on one H100.", "HSE06 relaxation of the perfect supercell, and band edges in the primitive cell, in our DFT code (160 atoms): 12 s on one H200.", "HSE06 electron–phonon couplings with the band edges in our DFT code (160 atoms): 110 s on one H100.", "DD-r²SCAN in our DFT code: both charges' relaxations, the points of both curves, and the searches for lower electronic states (160 atoms): 217 s on one H100.", "DD-r²SCAN relaxation of the perfect supercell, and band edges in the primitive cell, in our DFT code (160 atoms): 15 s on one H100.", "HISS in our DFT code: both charges' relaxations, the points of both curves, and the searches for lower electronic states (160 atoms): 269 s on one H100.", "HISS relaxation of the perfect supercell, and band edges in the primitive cell, in our DFT code (160 atoms): 33 s on one H200.", "r²SCAN in our DFT code: both charges' relaxations, the points of both curves, and the searches for lower electronic states (160 atoms): 1,154 s on 32 vCPUs (Intel Xeon Platinum 8488C).", "r²SCAN relaxation of the perfect supercell, and band edges in the primitive cell, in our DFT code (160 atoms): 17 s on 32 vCPUs (AMD EPYC)."]}